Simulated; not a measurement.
{"formula": "C18H11BrCl2N2O", "space_group": "P-1", "property": "effective masses", "method": {"name": "r²SCAN+rVV10 without spin–orbit coupling or phonons, as the bare bands' conductivity masses, averaged over each edge's carriers at 300 K", "program": "The DFT code and BoltzTraP2 26.3.1"}, "notes": ["A carrier's mass is the harmonic mean over directions.", "The distance to the next band is the least at one k-point, among the states within 0.1 eV of the edge.", "A density-of-states mass gives the effective density of states at 300 K, and can lie under the conductivity mass where a band isn't parabolic.", "Values are capped at 50 mₑ. A heavier mass is only rough, and the interpolation's noise can make it far too light.", "Coordinates of k are in the reciprocal axes of the conventional cell.", "The remaining notes are on the crystal's structure and ground state.", "In a crystal of molecules, the gap in r²SCAN+rVV10 was typically 35 to 45% narrower than by G₀W₀ in our tests."], "structure": {"cell": {"a": 8.703, "b": 9.362, "c": 11.552, "alpha": 102.9, "beta": 102.32, "gamma": 112.99}, "sites": [["C", "2i", 0.0231, 0.2208, 0.3389], ["C", "2i", 0.0473, 0.1982, 0.2212], ["C", "2i", 0.1057, 0.1669, 0.4251], ["C", "2i", 0.0922, 0.7119, 0.6302], ["C", "2i", 0.1227, 0.5322, 0.7648], ["C", "2i", 0.1495, 0.1233, 0.1903], ["C", "2i", 0.1615, 0.618, 0.6724], ["C", "2i", 0.2071, 0.0908, 0.395], ["C", "2i", 0.2271, 0.0693, 0.2774], ["C", "2i", 0.2625, 0.5261, 0.9787], ["C", "2i", 0.2652, 0.689, 0.5185], ["C", "2i", 0.2711, 0.6051, 0.8892], ["C", "2i", 0.278, 0.6054, 0.6028], ["C", "2i", 0.3948, 0.539, 0.6224], ["C", "2i", 0.3981, 0.5879, 0.0927], ["C", "2i", 0.423, 0.7528, 0.9197], ["C", "2i", 0.4387, 0.1811, 0.9673], ["C", "2i", 0.4527, 0.2651, 0.8821], ["H", "2i", 0.0183, 0.7657, 0.849], ["H", "2i", 0.0012, 0.5259, 0.7812], ["H", "2i", 0.0891, 0.1839, 0.5166], ["H", "2i", 0.0936, 0.4033, 0.7223], ["H", "2i", 0.1666, 0.1062, 0.0988], ["H", "2i", 0.2698, 0.05, 0.4629], ["H", "2i", 0.312, 0.7789, 0.3785], ["H", "2i", 0.3221, 0.0653, 0.9447], ["H", "2i", 0.3886, 0.5232, 0.1599], ["H", "2i", 0.4064, 0.6498, 0.4058], ["H", "2i", 0.4332, 0.8178, 0.8528], ["O", "2i", 0.1546, 0.7529, 0.5337], ["N", "2i", 0.3413, 0.7152, 0.432], ["N", "2i", 0.4957, 0.4873, 0.6405], ["Br", "2i", 0.3597, 0.9582, 0.2328], ["Cl", "2i", 0.0745, 0.3435, 0.9475], ["Cl", "2i", 0.281, 0.1817, 0.7401]], "relaxed_in": "r²SCAN+rVV10", "starting_structure": "a measured one from the Crystallography Open Database"}, "values": {"electron_mass_mₑ": 3.6, "electron_masses_by_direction_mₑ": {"at 17° from a": 1.6, "at 16° from [110]": 6.9, "at 10° from the normal to the ab plane": 19}, "electron_density_of_states_mass_mₑ": 4.2, "effective_density_of_conduction_states_at_300_K_per_cm3": 2.2e+20, "conduction_bottom_at": "zone-boundary point k = (0.5, 0, 0)", "distance_to_the_next_conduction_band_eV": 0.03, "hole_mass_mₑ": 15, "hole_masses_by_direction_mₑ": {"along [1−10]": 8.5, "at 6° from [110]": 14, "at 2° from the normal to the ab plane": "over 50"}, "hole_density_of_states_mass_mₑ": 7.1, "effective_density_of_valence_states_at_300_K_per_cm3": 4.8e+20, "valence_top_at": "zone-boundary point k = (0, 0.5, −0.5)", "distance_to_the_next_valence_band_eV": 0.22}, "ground_state": {"method": "r²SCAN+rVV10", "program": "dft", "energy_above_hull_meV_per_atom": 329, "magnetic_order": "none"}, "notes_on_the_results": {"notes": ["Holes, whose edge lies at the zone-boundary point k = (0, 0.5, −0.5): 8.52 mₑ along [1−10], 13.6 at 6° from [110] and 160 at 2° from the normal to the ab plane, with a harmonic mean of 15.2. Their density-of-states mass, with all bands and valleys, is 7.11 mₑ. At the edge's own wavevector, the next band lies 0.37 eV lower. Among the states within 0.1 eV of the edge, that vertical distance falls to about 0.22 eV.", "The remaining notes are on the crystal's structure and ground state.", "Its volume ends 5% smaller than in the measured structure from which it began. The calculation leaves out thermal and zero-point expansion."], "on_the_method": {"known_error": "We have no test on crystals of molecules or on bands as narrow as its electrons' and holes', whose masses depend strongly on the functional, and whose real carriers often hop as small polarons."}}, "run_times": {"this_property": ["r²SCAN+rVV10 single point with band energies, 5 runs (70 atoms, 18 k-points): from 64 s (bands at 51 k-points) to 2.9 min (bands at 320 k-points) on 16 vCPUs (Intel Xeon), summing to 11 min.", "BoltzTraP2, band interpolation and Boltzmann transport (70 atoms, 6 bands, 422 irreducible k-points): 3 s on 4 vCPUs (AMD EPYC).", "Together these used 3.0 vCPU-hours."]}}